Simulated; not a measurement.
{"formula": "ScFe2In", "space_group": "Pmma", "property": "relaxed structure and formation energy", "method": {"name": "r²SCAN", "program": "dft", "known_error": "On magnetic metals in our tests, it missed measured formation enthalpies by 0.08 eV per atom and volumes by 2% on average. Its competing phases and elements may have used any of our builds. Put on one zero, their energies agreed within 0.13 meV per atom in nine of ten, but about one magnetic run in fifty ended in another state."}, "notes": ["A learned potential took the relaxation's first steps, and DFT finished it. No distortion of lower symmetry was looked for, except any that an order of spins or orbitals brings, so the crystal may be unstable against one.", "The hull is built from a list of measured and predicted phases of these elements, in the same method. Most of those were relaxed by a learned potential and then loosely by DFT, which in a few left the potential's cell as it was.", "In our tests the cohesive energies of 22 transition metals missed by 0.4 eV per atom on average, and a compound carries its elements' errors in proportion.", "The states at the Fermi level are averaged over about 0.1 eV.", "A label such as Fe1 counts that element's sites, in the structure's order.", "The formation energy is relative to hcp Sc (ferromagnetic in r²SCAN, unlike the real metal; the moments lower that metal by about 40 meV per Sc atom), ferromagnetic bcc Fe and tetragonal In.", "Our list of phases has no other structure of this formula, so none was compared.", "r²SCAN puts the magnetic metals Cr, Fe and Co too low in energy beside many of their compounds, so one that has been made can seem unstable, most of all where that element is among its competing phases. In our tests, the formation energies of CoSb, Co₂P, Zr₂Co, HfCo₂, FeGe, FeSi and Cr₃Si lay about 0.1 to 0.2 eV per atom above measured ones, but those of Pt's alloys with Cr or Fe (CrPt₃, FePt, FePt₃ and Fe₃Pt) lay about as far below.", "r²SCAN can give a metal moments that are too large, or that the real one lacks, and can choose the wrong order."], "caution": "Some of these results are doubtful; see the notes after them.", "structure": {"cell": {"a": 4.905, "b": 4.01, "c": 6.969}, "sites": [["Sc", "2e", 0.25, 0, 0.2886], ["Fe", "2b", 0, 0.5, 0], ["Fe", "2e", 0.25, 0, 0.9101], ["In", "2f", 0.25, 0.5, 0.6398]], "relaxed_in": "r²SCAN", "before_relaxation": {"source": "a calculated one from the Alexandria database", "space_group": "Pmma", "cell": {"a": 4.894, "b": 3.959, "c": 7.003}, "sites": [["Sc", "2e", 0.25, 0, 0.2823], ["Fe", "2b", 0, 0.5, 0], ["Fe", "2e", 0.25, 0, 0.912], ["In", "2f", 0.25, 0.5, 0.6404]]}}, "values": {"formation_energy_eV_per_atom": -0.2, "energy_above_hull_meV_per_atom": 78, "cohesive_energy_eV_per_atom": 4.14, "band_gap_eV": 0.0, "states_at_fermi_level_per_eV_per_atom": 0.62, "unenhanced_sommerfeld_coefficient_mJ_per_K2_per_mol_of_atoms": 1.46, "density_g_per_cm3": 6.58, "volume_Å3_per_atom": 17.13, "magnetic_order": "antiferromagnetic", "kind_of_order_is_decided_in_this_method": false, "net_moment_μB_per_formula_unit": 0.0, "dimensions_of_bonding": 3, "is_polar": false, "nearest_neighbours_Å": {"Fe–Fe": 2.43, "Sc–Fe": 2.64, "Fe–In": 2.75}, "neighbours": {"Sc": "7 Fe (1 at 2.64, 2 at 2.82 and 4 at 3.09 Å) and 6 In (2 at 3.16 and 4 at 3.21 Å)", "Fe1": "6 Fe (4 at 2.43 and 2 at 2.45 Å), 2 In at 2.79 Å and 4 Sc at 3.09 Å [distorted icosahedron]", "Fe2": "6 Fe (4 at 2.43 and 2 at 2.75 Å), 3 Sc (1 at 2.64 and 2 at 2.82 Å) and 2 In at 2.75 Å", "In": "4 Fe (2 at 2.75 and 2 at 2.79 Å), 2 In at 3.13 Å and 6 Sc (2 at 3.16 and 4 at 3.21 Å)"}, "shortest_distances_of_other_pairs_Å": {"Sc–Sc": 3.83}, "lowest_mixture_of_other_formulas": [{"formula": "ScIn", "space_group": "P4/mmm", "share_of_atoms": 0.5, "formation_energy_eV_per_atom": -0.556, "structure_is_from": "the Materials Project"}, {"formula": "Fe", "share_of_atoms": 0.5}], "energy_above_that_mixture_meV_per_atom": 78}, "notes_on_the_results": {"notes": ["The magnetic order is undecided, since the lowest states are too close to rank with confidence."]}, "run_times": {"relaxation_and_ground_state": ["The learned potential PET-OMat, first guess at the structure, which DFT may not use (8 atoms): 14 s on 4 vCPUs (AMD EPYC).", "r²SCAN single point, 9 runs (8 atoms): from 11 s (336 k-points, light settings) to 53 s (336 k-points, spin-polarised, light settings) on 4 vCPUs (AMD EPYC), summing to 3.7 min.", "r²SCAN single point, 21 runs (spin-polarised): from 11 s (16 atoms, 168 k-points, light settings) to 31 s (16 atoms, 189 k-points, light settings) on 16 vCPUs (AMD EPYC), summing to 5.9 min.", "r²SCAN relaxation, 4 runs (spin-polarised): from 15 s (8 atoms, 280 k-points, 6 steps) to 32 s (16 atoms, 324 k-points, 5 steps) on 16 vCPUs (AMD EPYC), summing to 1.7 min.", "r²SCAN single point with band energies (16 atoms, 324 k-points, bands at 174 k-points, spin-polarised): 43 s on 16 vCPUs (AMD EPYC).", "Together these used 2.5 vCPU-hours."]}}